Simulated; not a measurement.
{"formula": "Ir3Sn4", "space_group": "R-3m", "property": "orbital make-up of the electronic states", "method": {"name": "r²SCAN, with Löwdin's projections of the states", "program": "our DFT code", "known_error": "In our tests on 61 crystals, our DFT code and VASP agreed within 0.05 eV on a centre and 1 point on a share nine times in ten, but another choice of orbitals often changes a share by 10 to 60% of itself, and typically moves a centre by 0.1 eV, or by 0.3 for an early metal's d and 0.7 for a metal's p."}, "notes": ["Our DFT code projects the states on free atoms' orbitals, made orthogonal by Löwdin's method, and our own script averages over energy, so counts and shares are approximate.", "A shell's centre is the mean energy of the middle 80% of its filled states, over all its element's atoms, and its marks are the means around their 10% and 90% points. Its count includes its share of the bonds, so a formally empty shell has one too.", "Energies are from the Fermi level, and states are counted down to −12 eV, or −17 for Sn 5s and Sn 5p. A shell may have gaps between its marks, so its centre is a mean and needn't be a level. Weight in a distant band can pull a mark far out, and the centre too.", "Densities of states are of both spins, and are converged to about 5%, except beside narrow peaks and in dips. Those at the Fermi level are averaged over about 0.1 eV, so beside a steep edge they take in its tail.", "The rest of the states lies in shells that aren't named, such as most elements' outer s, or in no orbital, as between the atoms. Most metals' empty p shells aren't projected on, so their neighbours' counts and shares take in part of that weight.", "These states are calculated without spin–orbit coupling, which would split Ir 5d and Sn 5p."], "structure": {"cell": {"a": 4.168, "c": 28.382}, "sites": [["Ir", "3a", 0, 0, 0], ["Ir", "6c", 0, 0, 0.097], ["Sn", "6c", 0, 0, 0.1985], ["Sn", "6c", 0, 0, 0.3788]], "relaxed_in": "r²SCAN", "starting_structure": "a calculated one from the Alexandria database"}, "values": {"filled_shells": {"Ir 5d": {"electrons_per_atom": 8.2, "centre_eV": -2.64, "lower_mark_eV": -4.9, "upper_mark_eV": -0.9}, "Sn 5s": {"electrons_per_atom": 1.4, "centre_eV": -7.74, "lower_mark_eV": -10.2, "upper_mark_eV": -3.0}, "Sn 5p": {"electrons_per_atom": 2.5, "centre_eV": -3.72, "lower_mark_eV": -7.7, "upper_mark_eV": -0.8}}, "states_at_the_fermi_level_per_eV_per_atom": 0.38, "mean_states_per_eV_per_atom_in_ranges_from_the_fermi_level": {"−1.5 to 0 eV": 0.76, "−0.3 to 0 eV": 0.45, "0 to 0.3 eV": 0.32, "0 to 1.5 eV": 0.34}, "shares_at_the_fermi_level_percent": {"Ir 5d": 49, "Sn 5p": 37, "Sn 5s": 7, "the rest": 7}, "states_at_the_fermi_level_per_eV_per_atom_of_its_element": {"Ir 5d": 0.43, "Sn 5s": 0.045, "Sn 5p": 0.24}}, "ground_state": {"method": "r²SCAN", "program": "our DFT code", "energy_above_hull_meV_per_atom": 30, "magnetic_order": "none"}, "notes_on_the_results": {"notes": ["Within 1.5 eV of the Fermi level the density of states, per eV and atom and averaged over about 0.1 eV, is highest (1.11) at −1.25 eV. It stays above half of that from −1.53 to −0.38 eV, which reaches beyond those 1.5 eV. Within 1.5 eV of the Fermi level it is lowest (0.31) at +0.15 eV."]}, "run_times": {"this_property": ["Our DFT code, r²SCAN single point with density of states (7 atoms, 10×10×10 k-mesh, 18×18×18 k-mesh for the density of states): 26 s on 16 vCPUs (AMD EPYC)."]}}